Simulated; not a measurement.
{"formula": "Rb2Np3ZrO12", "space_group": "R-3m", "property": "relaxed structure and formation energy", "method": {"name": "r²SCAN", "program": "dft", "known_error": "On compounds of Pa to Cm in our tests, with or without rVV10, it missed over 50 measured formation enthalpies by 0.07 to 0.08 eV per atom and 147 volumes by 2.2% on average."}, "notes": ["A learned potential took the relaxation's first steps, and DFT finished it. No distortion of lower symmetry was looked for, except any that an order of spins or orbitals brings, so the crystal may be unstable against one.", "The values with spin–orbit coupling rest on a further run, with no atom moved and the spins started along c. All the others leave it out. With Pa to Cm we haven't tested the coupling's effect on the formation energy against measurement, and it can differ much between functionals and between programs.", "The hull is built from a list of measured and predicted phases of these elements, in the same method. Most of those were relaxed by a learned potential and then loosely by DFT, which in a few left the potential's cell as it was.", "In our tests the cohesive energies of 22 transition metals missed by 0.4 eV per atom on average, and a compound carries its elements' errors in proportion.", "In our tests the cohesive energies of Th to Cm missed by up to 1 eV per atom.", "A label such as O1 counts that element's sites, in the structure's order.", "The formation energy is relative to bcc Rb, α-Np, ω-Zr (lower in r²SCAN than its usual form) and O₂ molecules.", "Our list of phases has no other structure of this formula, so none was compared.", "A partly filled 5f shell has several states in r²SCAN, and a calculation can end in one that is up to 0.1 eV per atom above the lowest, with another gap and another ranking of the magnetic orders.", "The moments on neptunium are the spins alone, without the orbital moment, which opposes the spin and is usually as large or larger. The real moments on neptunium, and their order, may be quite different, or they may vanish.", "Neptunium has no stable isotope, so this crystal is radioactive.", "Its gap is called direct or indirect in the zone of the magnetic cell, which is twice as large as the crystal's primitive cell and folds its bands. r²SCAN puts the filled 5f levels of neptunium too high and the empty ones too low, so the real gap may be much wider than r²SCAN's, as it was by 1.5 to 2 eV in our tests of three dioxides.", "With spin–orbit coupling a gap in r²SCAN is usually too narrow, so it needn't be nearer the real one than the gap without.", "r²SCAN can choose the wrong magnetic order, or give one to a crystal that really has none."], "caution": "Some of these results are doubtful; see the notes after them.", "structure": {"cell": {"a": 7.834, "c": 18.412}, "sites": [["Rb", "6c", 0, 0, 0.3733], ["Np", "9d", 0.5, 0, 0.5], ["Zr", "3a", 0, 0, 0], ["O", "18h", 0.1283, 0.8717, 0.19], ["O", "18h", 0.1279, 0.8721, 0.9371]], "relaxed_in": "r²SCAN", "before_relaxation": {"source": "a calculated one from the Alexandria database", "space_group": "R-3m", "cell": {"a": 7.892, "c": 18.64}, "sites": [["Rb", "6c", 0, 0, 0.374], ["Np", "9d", 0.5, 0, 0.5], ["Zr", "3a", 0, 0, 0], ["O", "18h", 0.1282, 0.8718, 0.1891], ["O", "18h", 0.1286, 0.8714, 0.937]]}}, "values": {"formation_energy_eV_per_atom": -3.003, "energy_above_hull_meV_per_atom": 40, "cohesive_energy_eV_per_atom": 6.02, "band_gap_eV": 1.68, "gap_is_direct": true, "least_direct_gap_eV": 1.68, "density_g_per_cm3": 5.93, "volume_Å3_per_atom": 18.12, "magnetic_order": "antiferromagnetic", "kind_of_order_is_decided_in_this_method": false, "net_moment_μB_per_formula_unit": 0.0, "formation_energy_with_spin_orbit_eV_per_atom": -3.052, "band_gap_with_spin_orbit_eV": 1.37, "dimensions_of_bonding": 3, "is_polar": false, "nearest_neighbours_Å": {"Np–O": 1.98, "Zr–O": 2.09, "Rb–O": 3.37}, "neighbours": {"Rb": "18 O (6 at 3.37 and 12 at 3.80 to 3.97 Å)", "Np": "6 O (2 at 1.98 and 4 at 2.10 Å) [NpO₆ octahedron]", "Zr": "6 O at 2.09 Å [ZrO₆ octahedron]", "O1": "2 Np at 2.10 Å (138° apart) and 3 Rb (1 at 3.37, 1 at 3.80 and 1 at 3.92 Å)", "O2": "1 Np at 1.98 Å, 1 Zr at 2.09 Å and 1 Rb at 3.37 Å"}, "shortest_distances_of_other_pairs_Å": {"Np–Zr": 3.81, "Np–Np": 3.92}, "lowest_mixture_of_other_formulas": [{"formula": "Rb2Np2O7", "space_group": "Imma", "share_of_atoms": 0.611, "formation_energy_eV_per_atom": -2.879, "structure_is_by_analogy": true}, {"formula": "NpO3", "space_group": "I4/mcm", "share_of_atoms": 0.222, "formation_energy_eV_per_atom": -2.971, "structure_is_by_analogy": true}, {"formula": "ZrO2", "space_group": "P2_1/c", "share_of_atoms": 0.167, "formation_energy_eV_per_atom": -3.742, "structure_is_from": "the Materials Project"}], "energy_above_that_mixture_meV_per_atom": 40}, "notes_on_the_results": {"notes": ["Through its 6 O, Np shares corners with 4 Np (Np–O–Np 138°) and 2 Zr. Through its 6 O, Zr shares corners with 6 Np. That count leaves out Rb.", "The magnetic order is undecided, since the lowest states are too close to rank with confidence.", "Its band edges weren't searched for again with spin–orbit coupling, so its gap with that may be too wide."]}, "run_times": {"relaxation_and_ground_state": ["The learned potential PET-OMat, first guess at the structure, which DFT may not use (18 atoms): 11 s on 4 vCPUs (Intel Xeon).", "r²SCAN single point, 6 runs (18 atoms): from 11 s (3×3×3 k-mesh, light settings) to 64 s (4×4×4 k-mesh, spin-polarised, light settings) on 4 vCPUs (Intel Xeon), summing to 3.6 min.", "r²SCAN single point, 14 runs (spin-polarised): from 19 s (36 atoms, 25 k-points, light settings) to 2.4 min (36 atoms, 32 k-points, light settings) on 16 vCPUs (Intel Xeon), summing to 13 min.", "r²SCAN relaxation (18 atoms, 3×3×3 k-mesh, spin-polarised, 6 steps): 34 s on 16 vCPUs (Intel Xeon).", "r²SCAN single point with band energies, 3 runs (36 atoms, spin-polarised): from 75 s (16 k-points, bands at 8 k-points) to 3.8 min (64 k-points, bands at 54 k-points) on 16 vCPUs (Intel Xeon), summing to 7.3 min.", "r²SCAN+SOC single point with band energies (36 atoms, 16 k-points, bands at 8 k-points): 4.0 min on 16 vCPUs (AMD EPYC).", "Together these used 6.9 vCPU-hours."]}}